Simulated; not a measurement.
{"formula": "ZrIn2Al", "space_group": "P4/mmm", "property": "optical response and colour of a metal", "method": {"name": "r²SCAN", "program": "dft", "known_error": "In our tests on 21 metals, its reflectance near 633 nm missed the measured one by 4 percentage points in the median, but by 19 to 28 in copper, TiN and AuAl₂, and in an earlier test by 38 in VN."}, "notes": ["The spectrum is that of independent particles, without local fields or spin–orbit coupling. The free electrons' damping isn't calculated, but taken as 0.1 eV. The transitions between bands are smeared by 0.1 eV, and their lifetimes, which would smooth peaks and dips, are left out.", "A reflectance is a flat surface's at normal incidence, and the colour is that of its mirror reflection in daylight. They and ε are means over polarisations. The film is free-standing and has that mean ε, and the sunlight is AM1.5G. The sphere is far smaller than the wavelength, and a value for a range is a mean over photon energy. The dip is the lowest clear local minimum from 390 to 750 nm, and its place is only rough.", "The lowest plasmon is taken as the first energy at which ε₁ rises through zero with an ε₂ under 2, or under 5 if that zero is sharp. The strongest peak of energy loss can lie far higher. Over 8 eV ε₁ often grazes zero, so the plasmon can be many eV wide, and another zero could have counted. Its energy hasn't been tested against measurement."], "values": {"unscreened_plasma_energy_of_free_electrons_eV": 5.82, "least_unscreened_plasma_energy_over_polarisations_eV": 5.54, "polarisation_of_plasmon_and_onset": "none, as they are those of the mean ε", "lowest_plasmon_eV": 13.6, "interband_onset_eV": null, "reflectance_percent": {"450 nm": 56, "550 nm": 54, "633 nm": 53, "650 nm": 52}, "permittivity_at_633_nm": {"ε1": 1.2, "ε2": 20}, "dip_in_reflectance": {"wavelength_nm": 670, "reflectance_percent": 52}, "interband_ε2": {"0.5 eV": 42, "0.75 eV": 38, "1 eV": 42, "1.25 eV": 26, "1.5 eV": 20, "2 eV": 20, "3 eV": 15, "5 eV": 13}, "colour_CIELAB": {"L*": 78, "a*": 1, "b*": -2, "C*": 2}, "sunlight_absorbed_by_an_opaque_piece_percent": 38, "daylight_through_a_10_nm_film_percent": 22, "width_of_hyperbolic_range_eV": 0.0, "absorption_of_a_small_sphere_in_water_um2_per_um3": {"400 to 700 nm": 14, "700 to 1350 nm": 5.5}, "mean_interband_ε2_from_800_to_2500_nm": 34}, "structure": {"cell": {"a": 4.253, "c": 4.547}, "sites": [["Zr", "1a", 0, 0, 0], ["In", "2e", 0, 0.5, 0.5], ["Al", "1c", 0.5, 0.5, 0]], "relaxed_in": "r²SCAN", "starting_structure": "a calculated one from the Alexandria database"}, "ground_state": {"method": "r²SCAN", "program": "dft", "energy_above_hull_meV_per_atom": 112, "magnetic_order": "none"}, "notes_on_the_results": {"notes": ["The free electrons' plasma energy is 5.82 eV (6.0 across c and 5.5 along c). The mean ε₁ first rises through zero at 1.82 eV, but with an ε₂ of 18 that is too damped to count as a plasmon. The lowest zero that is sharp, or has little loss, is the plasmon at 13.60 eV.", "The mean ε₂ of the transitions between bands is already over 1 at 0.3 eV, the lowest energy that is looked at, so no onset is given. A clear window, in which it stays under 1 just above the plasmon, is looked for only where the plasmon lies under 5 eV.", "At 633 nm, depending on the polarisation, it reflects 52% across c and 55% along c, a contrast of 3 points.", "The absorption of a small sphere of it in water has no strong, clear peak between 0.5 and 5 eV, but rises to 37 μm² per μm³ by 5 eV. The sphere's plasmon needs ε₁ near −3.5 and a small ε₂.", "From 2.26 eV to 2.60 eV, ε₁ is negative for one polarisation and positive for another, and that is the widest of several such stretches. But to count as hyperbolic it has to be larger in size than ε₂ in both, and no such range is 0.05 eV wide. Within that stretch it comes nearest at 2.48 eV, where ε is 1.9 + 19i across c and −2.1 + 23i along c."]}, "run_times": {"this_property": ["r²SCAN single point with independent-particle optics (4 atoms, 686 k-points, 51 bands, k·p interpolation between the k-points): 16 s on 4 vCPUs (AMD EPYC)."]}}